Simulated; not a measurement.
{"formula": "Hf3NbRu2", "space_group": "P4/mmm", "property": "plasma frequency and Fermi velocity", "method": {"name": "r²SCAN", "program": "The DFT code and BoltzTraP2 26.3.1", "known_error": "In our tests on 28 metals, its plasma frequencies missed the measured ones by 13% in the median and were mostly too high, most of all in the magnets Fe and FeSn, at 1.7 and 2.6 times the measured."}, "notes": ["BoltzTraP2 interpolated the bands from 1155 irreducible k-points. The sums over the Fermi surface are at 300 K, without spin–orbit coupling. The plasma frequency is Drude's, unscreened. All electrons are taken to have one mean free path λ, which isn't calculated. Correlations that make electrons heavier are left out."], "structure": {"cell": {"a": 3.229, "c": 10.287}, "sites": [["Hf", "1a", 0, 0, 0], ["Hf", "2g", 0, 0, 0.314], ["Nb", "1d", 0.5, 0.5, 0.5], ["Ru", "2h", 0.5, 0.5, 0.157]], "relaxed_in": "r²SCAN", "starting_structure": "a calculated one from the Alexandria database"}, "values": {"plasma_frequency_eV": 4.79, "rms_fermi_velocity_1e5_m_per_s": 4.96, "resistivity_times_mean_free_path_1e-16_ohm_m2": 11.3, "lowest_plasma_frequency_eV": 3.78, "highest_plasma_frequency_eV": 5.23, "resistivity_times_mean_free_path_along_best_axis_1e-16_ohm_m2": 9.37, "resistivity_times_mean_free_path_along_worst_axis_1e-16_ohm_m2": 19.3}, "ground_state": {"method": "r²SCAN", "program": "dft", "energy_above_hull_meV_per_atom": 39, "magnetic_order": "none"}, "notes_on_the_results": {"notes": ["The plasma frequency is 5.23 eV in the ab plane and 3.78 along c, with a root mean square of 4.79. On their own k-mesh, these sums have 0.64 states per eV and atom at the Fermi level.", "The resistivity times λ is 9.37 × 10⁻¹⁶ Ω m² in the ab plane and 19.3 along c, with a harmonic mean of 11.3."]}, "run_times": {"this_property": ["r²SCAN single point with band energies, 5 runs (6 atoms, 392 k-points): from 13 s (bands at 84 k-points) to 31 s (bands at 320 k-points) on 4 vCPUs (AMD EPYC), summing to 2.0 min.", "r²SCAN single point with band energies, 2 runs (6 atoms, 392 k-points): 12 s (bands at 462 k-points) and 15 s (bands at 1,155 k-points) on 16 vCPUs (AMD EPYC).", "BoltzTraP2, band interpolation and Boltzmann transport, 4 runs (6 atoms, 5 bands): from 5 s (84 irreducible k-points) to 14 s (1,155 irreducible k-points) on 4 vCPUs (AMD EPYC), summing to 31 s.", "Together these used 17 vCPU-minutes."]}}